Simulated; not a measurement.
{"formula": "TlHgGaF6", "space_group": "P312", "property": "refractive index and optical absorption", "method": {"name": "r²SCAN by independent particles, moved to HSE06's gap, without excitons, local fields, phonons or spin–orbit coupling", "program": "dft", "known_error": "In our tests on 54 crystals with direct gaps over 1.2 eV, it missed the refractive index measured below the gap by 3% on average, while Abbe numbers were about a quarter too high, and absorption near the edge was often only half the measured."}, "notes": ["If p, d or f levels of Tl and Hg form a band edge, spin–orbit coupling mixes them, which can shrink the spread between polarisations.", "The onsets share the error of HSE06's gap. In our tests on 31 oxides and halides of Zn, Cd, Ga, In, Ge, Sn or Sb, HSE06's gap was nearly always narrower than the measured one, by 0.55 eV on average.", "In our tests on five halides of Tl or Pb, HSE06's gap with the coupling was 0.4 to 1.0 eV narrower than the measured one.", "The remaining notes are on the crystal's structure and ground state.", "Without spin–orbit coupling, the gap in r²SCAN of a halide of Tl or Pb is typically about 10% too narrow."], "values": {"refractive_index_at_long_wavelengths": 1.61, "electronic_permittivity": 2.6, "refractive_index_at_589_nm": 1.64, "refractive_index_at_589_nm_by_polarisation": {"across c": 1.65, "along c": 1.63}, "birefringence_at_long_wavelengths": 0.019, "birefringence_at_589_nm": 0.017, "abbe_number": 29, "onset_of_direct_absorption_at_1_per_μm_eV": 4.16, "onset_above_band_gap_eV": 0.27, "onset_of_direct_absorption_at_10_per_μm_eV": 4.67, "direct_absorption_at_589_nm_per_μm": 0, "efficiency_of_an_ideal_solar_cell_0.5_μm_thick_by_direct_absorption_percent": 0.0}, "structure": {"cell": {"a": 5.726, "c": 5.65}, "sites": [["Tl", "1a", 0, 0, 0], ["Hg", "1d", "1/3", "2/3", 0.5], ["Ga", "1f", "2/3", "1/3", 0.5], ["F", "6l", 0.4016, 0.0525, 0.6914]], "relaxed_in": "r²SCAN", "starting_structure": "a calculated one from the Alexandria database"}, "ground_state": {"method": "r²SCAN", "program": "dft", "energy_above_hull_meV_per_atom": 36, "magnetic_order": "none"}, "notes_on_the_results": {"notes": ["Every transition is moved up by 0.85 eV, which makes the least direct gap 4.16 eV, as in HSE06. The band gap in HSE06 is 3.89 eV, and without phonons nothing is absorbed between the two.", "The transition across r²SCAN's least direct gap, at A, is allowed: its Kane energy 2|p|²/m is 1.58 eV, as a mean over polarisations (0.00 across c and 4.7 along c).", "Some polarisation reaches 1 per μm at 4.16 eV, and at 4.57 eV all of them do, a spread of 0.41 eV. By axis, it is first reached at 4.57 eV across c and 4.16 eV along c.", "Up to 11 eV, the mean ε₂, smoothed by 0.1 eV, has peaks of 1.8 at 4.8 eV, 2.8 at 7.7 eV, 2.8 at 8.1 eV and 1.6 at 10.2 eV."]}, "run_times": {"this_property": ["HSE06 single point with band energies (9 atoms, 4×4×4 k-mesh, bands at 1 k-point): 15 s on 16 vCPUs (AMD EPYC).", "r²SCAN single point with independent-particle optics (9 atoms, 5×5×5 k-mesh, 77 bands, k·p interpolation between the k-points): 28 s on 4 vCPUs (Intel Xeon).", "r²SCAN single point with independent-particle optics (9 atoms, 5×5×5 k-mesh, 1 k-point for the optics, 17 empty bands): 12 s on 4 vCPUs (AMD EPYC).", "Together these used 6.7 vCPU-minutes."]}}